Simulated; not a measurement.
{"formula": "Sn2SiSe4", "space_group": "Cm", "property": "refractive index and optical absorption", "method": {"name": "r²SCAN+rVV10 by independent particles, moved to HSE06's gap, without excitons, local fields, phonons or spin–orbit coupling", "program": "dft", "known_error": "In our tests on 54 crystals with direct gaps over 1.2 eV, it missed the refractive index measured below the gap by 3% on average, while Abbe numbers were about a quarter too high, and absorption near the edge was often only half the measured."}, "notes": ["Coordinates of k are in the reciprocal axes of the conventional cell."], "caution": "The crystal's structure or ground state is in some doubt; see the notes after the results.", "values": {"refractive_index_at_long_wavelengths": 3.21, "electronic_permittivity": 10.4, "refractive_index_at_589_nm": 3.95, "refractive_index_at_589_nm_by_polarisation": {"at 18° from a": 3.25, "along b": 3.68, "at 47° from c": 4.93}, "birefringence_at_long_wavelengths": 0.917, "birefringence_at_589_nm": 1.679, "abbe_number": null, "onset_of_direct_absorption_at_1_per_μm_eV": 1.39, "onset_above_band_gap_eV": 0.6, "onset_of_direct_absorption_at_10_per_μm_eV": 1.92, "direct_absorption_at_589_nm_per_μm": 26, "efficiency_of_an_ideal_solar_cell_0.5_μm_thick_by_direct_absorption_percent": 16.0}, "structure": {"cell": {"a": 9.694, "b": 7.679, "c": 6.364, "beta": 119.41}, "sites": [["Sn", "4b", 0, 0.2265, 0], ["Si", "2a", 0.3658, 0, 0.4636], ["Se", "2a", 0.3407, 0, 0.0827], ["Se", "2a", 0.6084, 0, 0.8192], ["Se", "4b", 0.257, 0.2567, 0.4721]], "relaxed_in": "r²SCAN+rVV10", "starting_structure": "a calculated one from the Alexandria database"}, "ground_state": {"method": "r²SCAN+rVV10", "program": "dft", "energy_above_hull_meV_per_atom": 81, "magnetic_order": "none"}, "notes_on_the_results": {"notes": ["Every transition is moved up by 0.24 eV, which makes the least direct gap 1.08 eV, as in HSE06. The band gap in HSE06 is 0.80 eV, and without phonons nothing is absorbed between the two.", "The transition across r²SCAN+rVV10's least direct gap, at the zone-boundary point k = (1, 0, −0.5), is weak: its Kane energy 2|p|²/m is 0.33 eV, as a mean over polarisations. The first transition at that point whose mean Kane energy is 1 eV or more lies 1.02 eV higher.", "Direct absorption that is under 1 per μm, but can still matter in a thick piece, begins at the least direct gap of 1.08 eV.", "Some polarisation reaches 1 per μm at 1.32 eV, and at 1.76 eV all of them do, a spread of 0.43 eV. The first polarisation lies along b and the last at 20° from a, 90° apart.", "Up to 8 eV, the mean ε₂, smoothed by 0.1 eV, has peaks of 11 at 2.1 eV and 12 at 4.1 eV.", "Light of 589 nm lies above the direct gap, so the index there is the real part of a complex one, which we haven't tested and which can change fast with the wavelength. The mean index doesn't rise from 656 nm to 486, where it is 4.28 and 3.52, so it has no Abbe number.", "The mean indices, the absorption, its onsets and the efficiency are from n and k averaged over the three principal polarisations, whose permittivities are the eigenvalues of the complex tensor. The electronic permittivity is the mean of those eigenvalues in the static limit, and so needn't be the mean index squared. At 589 nm the three polarisations have indices of 3.25, 3.68 and 4.93, and coefficients 4πk/λ of 4.0, 15 and 58 per μm. The onsets that are given for single polarisations are for linear ones, which needn't be these. Where the polarisations differ much, a real film or powder can be far from their mean, depending on its grains' size and orientation.", "Sunlight (AM1.5G) offers 54.6 mA/cm² above the band gap of 0.80 eV, of which a film 500 nm thick on a mirror, with no reflection at its front, absorbs 34.7 by direct transitions. With only the radiative loss of a perfect absorber with that gap, a film's efficiency would be 16.0%.", "Spin–orbit coupling, which is left out, narrows the band gap by 0.09 eV, but hardly changes the least direct one.", "The onsets share the error of HSE06's gap. In our tests on 27 semiconductors to which it gave under 1 eV, HSE06 missed the measured gap by 0.2 eV on average.", "The remaining notes are on the crystal's structure and ground state.", "Another structure of this formula, one built by analogy with a form of Pb₂SiSe₄, in space group P2_1/c, lies 77 meV per atom below the crystal.", "At its size, the gap in r²SCAN+rVV10 is typically 20 to 40% too narrow, by our tests, and can be under half the real one."]}, "run_times": {"this_property": ["HSE06 single point with band energies (7 atoms, 80 k-points, bands at 7 k-points): 30 s on 16 vCPUs (Intel Xeon).", "r²SCAN+rVV10 single point with independent-particle optics (7 atoms, 144 k-points, 36-point k-mesh for the optics, 85 bands, k·p interpolation between the k-points): 70 s on 4 vCPUs (Intel Xeon).", "r²SCAN+rVV10 single point with independent-particle optics (7 atoms, 144 k-points, 1 k-point for the optics, 12 empty bands): 63 s on 4 vCPUs (Intel Xeon).", "Together these used 17 vCPU-minutes."]}}